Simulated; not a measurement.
{"formula": "V6O5F19", "space_group": "P1", "property": "magnetic ground state among collinear orders", "method": {"name": "r²SCAN+U+rVV10 (U = 1 eV on V)", "program": "dft", "known_error": "On oxides and halides with a U in our tests, it told rightly whether a magnet has a net moment or is an antiferromagnet in 158 of 184, missed measured ordered moments by 0.3 μB on average, and gave an order to 10 of 11 that really have none. Its competing phases and elements may have used any of our builds. Put on one zero, their energies agreed within 0.13 meV per atom in nine of ten, but about one magnetic run in fifty ended in another state."}, "notes": ["The moments are spins alone, and a site's is that within a sphere whose radius is about 0.4 of its atom's shortest bond.", "A label such as V2 counts that element's sites, in the structure's order.", "In our tests on five chlorides and bromides, the gap in r²SCAN with a U was up to 1.5 eV too narrow. We have tested no fluoride, whose gap may be several eV too narrow.", "A U can give moments to a compound with one d electron that really has none, as it does the metal SrVO₃, and VO₂, whose ions really pair."], "caution": "Some of these results are doubtful; see the notes after them.", "values": {"magnetic_order": "antiferromagnetic", "kind_of_order_is_decided_in_this_method": true, "net_moment_μB_per_formula_unit": 0.0, "site_moments_μB": {"V2": [0.04, -0.04], "V5": [0.73, -0.73], "O4": [0.03, -0.03], "F9": [0.04, -0.04], "F12": [0.04, -0.04]}, "list_of_orders": [{"order": "the ground state's order (spins opposed in all of the V5–V5 pairs at 5.47 Å and none at 12.22 Å)", "energy_meV_per_magnetic_atom": -3.3}, {"order": "spins opposed in all of the V5–V5 pairs at 5.47 Å and all at 12.22 Å", "energy_meV_per_magnetic_atom": -3.3}, {"order": "spins opposed in half of the V5–V5 pairs at 5.47 Å and all at 12.22 Å", "energy_meV_per_magnetic_atom": -1.8}, {"order": "spins opposed in half of the V5–V5 pairs at 5.47 Å and none at 12.22 Å", "energy_meV_per_magnetic_atom": -1.7}, {"order": "parallel spins", "energy_meV_per_magnetic_atom": 0}]}, "structure": {"cell": {"a": 5.477, "b": 5.464, "c": 12.217, "alpha": 77.1, "beta": 89.86, "gamma": 88.96}, "sites": [["V", "1a", 0, 0, 0], ["V", "1a", 0.0299, 0.3085, 0.3331], ["V", "1a", 0.1571, 0.6742, 0.6663], ["V", "1a", 0.5028, 0.5509, 1.0001], ["V", "1a", 0.556, 0.8343, 0.3331], ["V", "1a", 0.6602, 0.2251, 0.6664], ["O", "1a", 0.2908, 0.7566, 1.0003], ["O", "1a", 0.3695, 0.4688, 0.6661], ["O", "1a", 0.7915, 0.7995, -0.0003], ["O", "1a", 0.8242, 0.1064, 0.3331], ["O", "1a", 0.8688, 0.4257, 0.6664], ["F", "1a", 0.0749, 0.6221, 0.8071], ["F", "1a", 0.0814, 0.292, 0.4748], ["F", "1a", 0.0833, 0.9566, 0.1405], ["F", "1a", 0.3226, 0.9464, 0.6666], ["F", "1a", 0.3278, 0.6027, 0.3331], ["F", "1a", 0.3371, 0.2788, 1.0001], ["F", "1a", 0.3067, 0.0958, 0.3335], ["F", "1a", 0.5765, 0.1296, 0.8067], ["F", "1a", 0.5826, 0.7961, 0.4771], ["F", "1a", 0.5875, 0.4619, 0.1407], ["F", "1a", 0.5766, 0.2684, 0.526], ["F", "1a", 0.5816, 0.9409, 0.1892], ["F", "1a", 0.5848, 0.6027, 0.8593], ["F", "1a", 0.8194, 0.5916, 0.3329], ["F", "1a", 0.8275, 0.945, 0.6669], ["F", "1a", 0.8327, 0.2801, -0.0004], ["F", "1a", 1.0734, 0.7644, 0.5256], ["F", "1a", 1.0818, 0.4327, 0.1914], ["F", "1a", 1.0839, 0.0959, 0.8598]], "relaxed_in": "r²SCAN+U+rVV10 (U = 1 eV on V)", "starting_structure": "a calculated one from the Materials Project"}, "ground_state": {"method": "r²SCAN+U+rVV10", "program": "dft", "energy_above_hull_meV_per_atom": 15}, "notes_on_the_results": {"notes": ["By their coarse meshes of k-points, the list's energies can be several meV off.", "The crystal's relaxation moved far from the starting structure.", "Spins are opposed in all of the V5–V5 pairs at 5.47 Å and in none at 7.67 Å. The spins form alternating (110) layers, 3.9 Å apart.", "This is the lowest state found from 13 collinear starts. The list's distances and energies, per magnetic atom, are from rougher runs with fewer k-points, on the structure relaxed from parallel spins. With the two compared states relaxed and with the full k-points, this state lies 3.4 meV per magnetic atom below parallel spins. The list leaves out further states, from 0.0 up. The atoms that count as magnetic here are 1/6 of the V.", "The electrons with a U may settle in several states, and this is the lowest that a search found in this cell."]}}